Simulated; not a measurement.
{"formula": "Hg3MnTe4", "space_group": "P-43m", "property": "magnetic ordering temperature, exchange couplings and magnons", "method": {"name": "r²SCAN+rVV10 fit to collinear orders' energies, with a classical Monte Carlo", "program": "The DFT code and UppASD 6.0.2", "known_error": "On insulators in our tests, it came within a quarter of the measured ordering temperature for 8 of 17, and was mostly too high."}, "notes": ["These values belong to the calculated collinear order, which may well not be the real one, and another order would have others.", "The couplings are from the energies of collinear orders, with the relaxed crystal held. 10 runs were made, in cells of up to 32 atoms. The k-meshes have 24 to 75 points.", "The model leaves out anisotropy, which can hold a collinear order against a small gain.", "The Curie–Weiss temperature is much rougher than an ordering temperature, and can have the wrong sign where couplings compete.", "A coupling's neighbours are the number of such pairs that an atom of its first site has, on average.", "With the same couplings, quantum spins S would have mean-field and Curie–Weiss temperatures (S + 1)/S times as large as these classical ones.", "For Cr, Mn, Fe and Ni, r²SCAN's couplings are about 1.2 to 2.2 times too strong (judging by Alaei et al., arXiv:2504.15764). Classical spins order too low, which partly hides that in the temperature.", "The values leave out spin–orbit coupling.", "The remaining notes are on the crystal's structure and ground state.", "The ground state's band edges weren't searched for again with spin–orbit coupling, so its gap with that may be too wide. The ground state's two gaps alone don't show whether spin–orbit coupling has inverted the bands.", "Without a U, the gap in r²SCAN+rVV10 of a compound with moments on an open d shell can be several times too narrow.", "With spin–orbit coupling a gap in r²SCAN+rVV10 is usually too narrow, unless the bands are inverted, so it needn't be nearer the real one than the gap without.", "r²SCAN+rVV10 can choose the wrong magnetic order, or give one to a crystal that really has none."], "caution": "Some of these results are doubtful; see the notes after them.", "values": {"neel_temperature_K": null, "mean_field_temperature_K": null, "curie_weiss_temperature_K": -128, "model_keeps_the_order": false, "magnon_bandwidth_meV": null, "mean_spins_with_what_they_induce_μB": {"Mn": 5.0}, "chief_couplings": [{"pair": "Mn–Mn", "distance_Å": 6.46, "neighbours": 6, "spins": "33% opposed", "J_meV": -0.78}, {"pair": "Mn–Mn", "distance_Å": 9.14, "neighbours": 12, "spins": "67% opposed", "J_meV": -2.36}]}, "structure": {"cell": {"a": 6.463}, "sites": [["Hg", "3c", 0, 0.5, 0.5], ["Mn", "1a", 0, 0, 0], ["Te", "4e", 0.2432, 0.2432, 0.2432]], "relaxed_in": "r²SCAN+rVV10", "starting_structure": "a calculated one, made by putting other elements into a structure from the Materials Project or the Crystallography Open Database and relaxing it with the learned potential PET-OMat"}, "ground_state": {"method": "r²SCAN+rVV10", "program": "dft", "energy_above_hull_meV_per_atom": 13, "magnetic_order": "antiferromagnetic"}, "notes_on_the_results": {"notes": ["They are fitted to E = −Σ J e·e over pairs of unit vectors, so a positive J favours parallel spins. There are 2 couplings, out to 9.1 Å, which take in those of longer bonds. The fit misses the energies by 0.51 meV per spin, where those energies span 22 meV per spin. So large a misfit could hide weak couplings that matter, so the results are rough.", "All of one atom's couplings add up to: Mn +7.90 meV. In such a sum each counts as positive where it favours this order. In the model, parallel spins lie 20 meV per spin above this order, with the structure held.", "Cooled in UppASD, the model ends in another collinear order, 1.6 meV per spin below this order. That gain is 28.2% of the cooled state's energy. In that state the Mn–Mn pairs at 9.14 Å that are opposed in this order have a mean cosine of 0.00, and the Mn–Mn pairs at 9.14 Å that are parallel in this order have a mean cosine of −1.00.", "In a classical Monte Carlo (UppASD) the cooled state orders at 21 K, against 43 K in mean field. Since that state isn't the collinear order that was calculated, neither of its temperatures is given as a value. The order's stiffness depends on distant couplings, which stand in for all longer ones, so the Monte Carlo's figure is rough."]}, "run_times": {"this_property": ["r²SCAN+rVV10 single point, 8 runs (spin-polarised): from 8 s (16 atoms, 75 k-points) to 58 s (32 atoms, 24 k-points) on 16 vCPUs, summing to 3.3 min.", "r²SCAN+rVV10 single point, 2 runs (16 atoms, 4×4×4 k-mesh, spin-polarised): 33 to 58 s each on 4 vCPUs (Intel Xeon).", "UppASD, classical Heisenberg Monte Carlo temperature scan with the model's ground state (2 spins and 18 couplings per cell, supercells of some thousands of spins): 30 s on 16 vCPUs (AMD EPYC).", "Together these used 66 vCPU-minutes."]}}